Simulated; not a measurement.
{"formula": "CuSn(BO3)2", "space_group": "P-1", "property": "magnetic ground state among collinear orders", "method": {"name": "r²SCAN+U (U = 3 eV on Cu)", "program": "dft", "known_error": "It can choose the wrong order, or give one to a crystal that really has none, and on three antiferromagnets of divalent Cu in our tests, r²SCAN with a U made the strongest coupling 1.3 to 1.9 times the measured one. Its competing phases and elements may have used any of our builds. Put on one zero, their energies agreed within 0.13 meV per atom in nine of ten, but about one magnetic run in fifty ended in another state."}, "notes": ["The moments are spins alone, and a site's is that within a sphere whose radius is about 0.4 of its atom's shortest bond.", "A label such as O2 counts that element's sites, in the structure's order.", "The values with spin–orbit coupling rest on a further run, with no atom moved and the spins started along c. All the others leave it out.", "In our tests on ten oxides and oxychlorides of divalent Cu, the gap in r²SCAN with a U missed measured ones by 0.4 eV on average, and was from 1.0 too narrow to 0.4 too wide.", "With a U, an order of the d orbitals can distort a crystal far more than it really does."], "caution": "Some of these results are doubtful; see the notes after them.", "values": {"magnetic_order": "antiferromagnetic", "kind_of_order_is_decided_in_this_method": true, "net_moment_μB_per_formula_unit": 0.0, "site_moments_μB": {"Cu": [0.77, -0.77], "O2": [0.04, -0.04], "O1": [0.04, -0.04]}, "with_spin_orbit": {"sizes_of_spin_moments_μB": {"Cu": 0.77}}, "without_it_on_the_same_k_points": {"sizes_of_spin_moments_μB": {"Cu": 0.77}}, "list_of_orders": [{"order": "the ground state's order (spins opposed in none of the Cu–Cu pairs at 4.66 Å, all at 4.70 Å and all at 5.52 Å)", "energy_meV_per_magnetic_atom": -0.8}, {"order": "spins opposed in none of the Cu–Cu pairs at 4.66 Å, none at 4.70 Å and all at 5.52 Å", "energy_meV_per_magnetic_atom": -0.4}, {"order": "spins opposed in none of the Cu–Cu pairs at 4.66 Å, all at 4.70 Å and none at 5.52 Å", "energy_meV_per_magnetic_atom": -0.3}, {"order": "parallel spins", "energy_meV_per_magnetic_atom": 0}, {"order": "spins opposed in all of the Cu–Cu pairs at 4.66 Å, none at 4.70 Å and all at 5.52 Å", "energy_meV_per_magnetic_atom": 0.0}]}, "structure": {"cell": {"a": 4.665, "b": 4.695, "c": 5.515, "alpha": 89.08, "beta": 67.24, "gamma": 62.21}, "sites": [["Cu", "1a", 0, 0, 0], ["Sn", "1g", 0, 0.5, 0.5], ["B", "2i", 0.4792, 0.7734, 0.2541], ["O", "2i", 0.1997, 0.0602, 0.2467], ["O", "2i", 0.2213, 0.2301, 0.7488], ["O", "2i", 0.462, 0.4919, 0.2674]], "relaxed_in": "r²SCAN+U (U = 3 eV on Cu)", "starting_structure": "a calculated one from the Open Quantum Materials Database"}, "ground_state": {"method": "r²SCAN+U", "program": "dft", "energy_above_hull_meV_per_atom": 42}, "notes_on_the_results": {"notes": ["By their coarse meshes of k-points, the list's energies can be several meV off.", "The crystal's relaxation began in space group R-3 with 10 atoms in the primitive cell, and didn't keep that symmetry.", "Spins are parallel out to 4.66 Å, and opposed in all of the Cu–Cu pairs at 4.70 Å and in all at 4.84 Å. The spins form alternating (0 1 −1) layers, 3.5 Å apart.", "This is the lowest state found from nine collinear starts. The list's distances and energies, per Cu, are from rougher runs with fewer k-points, on the structure relaxed from parallel spins. With the full k-points, and relaxed only where that promised a gain, this state lies 0.8 meV per Cu below parallel spins. Relaxing this order promised next to no gain, so its structure is the one to which the parallel start relaxed. The list leaves out further states, from +0.4 up.", "The electrons with a U may settle in several states, and this is the lowest that a search found in this cell. The orbitals with a U have less symmetry than the starting structure, and the atoms were free to follow. A run that starts from free atoms' orbitals, with high parallel spins, ends instead in a metal. That lies 45 meV per atom above the lowest state that a search of the orbitals finds, with both on a starting guess that a learned potential had relaxed and DFT hadn't."]}}